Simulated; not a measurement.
{"formula": "LaSeF", "space_group": "P4/nmm", "property": "elastic stiffness", "method": {"name": "r²SCAN, from the stresses under strains of about 1% with the atoms relaxed, at 0 K", "program": "dft", "known_error": "In our tests of r²SCAN on semiconductors and insulators without moments, the bulk modulus was typically 6% from the measured one (167 crystals), and the shear modulus 4%, mostly too high (57)."}, "notes": ["The constants are the independent ones, in Voigt's notation, with x along a and y in the plane of a and b.", "The first three moduli are a polycrystal's, as Hill's means of Reuss's and Voigt's bounds, and they give the sound speeds and the Debye temperature. The hydrostatic bulk modulus is a single crystal's, in the limit of zero pressure. The minimum conductivity is Cahill's estimate of what vibrations alone would carry in the same solid fully disordered, at high temperature, and isn't the crystal's.", "An elastically stable crystal can still have unstable vibrations.", "The remaining notes are on the crystal's structure and ground state.", "The gap in r²SCAN is typically 20 to 30% too narrow, by our tests."], "caution": "The crystal's structure or ground state is in some doubt; see the notes after the results.", "structure": {"origin_choice": 2, "cell": {"a": 4.157, "c": 7.171}, "sites": [["La", "2c", 0.25, 0.25, 0.2183], ["Se", "2c", 0.25, 0.25, 0.6515], ["F", "2a", 0.75, 0.25, 0]], "relaxed_in": "r²SCAN", "starting_structure": "a calculated one from the Alexandria database"}, "values": {"bulk_modulus_GPa": 88.1, "shear_modulus_GPa": 41.3, "young_modulus_GPa": 107, "poisson_ratio": 0.3, "elastically_stable": true, "elastic_constants_GPa": {"C11": 143, "C12": 63.6, "C13": 66.9, "C33": 116, "C44": 44.5, "C66": 54.4}, "density_g_per_cm3": 6.35, "hydrostatic_bulk_modulus_GPa": 87.7, "bulk_modulus_bounds_GPa": [87.7, 88.5], "shear_modulus_bounds_GPa": [40.4, 42.3], "universal_anisotropy_index": 0.25, "bulk_over_shear_modulus": 2.13, "young_moduli_along_x_y_z_GPa": [98.3, 98.3, 72.3], "linear_compressibilities_along_x_y_z_per_TPa": [3.26, 3.26, 4.88], "longitudinal_sound_speed_km_per_s": 4.75, "transverse_sound_speed_km_per_s": 2.55, "mean_sound_speed_km_per_s": 2.85, "debye_temperature_K": 309, "minimum_lattice_thermal_conductivity_W_per_m_K": 0.73}, "ground_state": {"method": "r²SCAN", "program": "dft", "energy_above_hull_meV_per_atom": 8, "magnetic_order": "none"}, "notes_on_the_results": {"notes": ["The remaining notes are on the crystal's structure and ground state.", "The crystal lies 8 meV per atom above another structure of this formula, one from the Materials Project in space group P6_3/mmc."]}, "run_times": {"this_property": ["r²SCAN relaxation in a fixed cell for the elastic constants, 4 runs (6 atoms, 150 k-points): from 16 s to 19 s (both of those: 4 steps) on 4 vCPUs (AMD EPYC), summing to 68 s."]}}